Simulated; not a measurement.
{"formula": "BaSr2ZnO4", "space_group": "Cmcm", "property": "lattice thermal conductivity", "of": {"temperature_K": 300}, "method": {"name": "harmonic phonons by finite displacements in r²SCAN", "program": "Our DFT code for the forces and phonopy 4.13 for the interpolation, with our own scripts for the force constants and sums", "known_error": "In our tests of r²SCAN, 11 of 136 crystals with a measured structure had an imaginary mode, and in 7 crystals whose lowest mode was at 20i to 73i cm⁻¹, VASP's lay within 9 cm⁻¹ of it."}, "notes": ["The remaining notes are on the crystal's structure and ground state.", "The gap in r²SCAN is typically 20 to 30% too narrow, by our tests."], "caution": "Some of these results are doubtful; see the notes after them.", "values": {"conductivity_W_per_m_K": null}, "structure": {"cell": {"a": 3.58, "b": 12.109, "c": 12.345}, "sites": [["Ba", "4c", 0, 0.1059, 0.25], ["Sr", "8f", 0, 0.369, 0.0459], ["Zn", "4c", 0, 0.8335, 0.25], ["O", "4a", 0, 0, 0], ["O", "4c", 0, 0.4218, 0.25], ["O", "8f", 0, 0.2658, 0.6264]], "relaxed_in": "r²SCAN", "starting_structure": "a calculated one from the Alexandria database"}, "ground_state": {"method": "r²SCAN", "program": "our DFT code", "energy_above_hull_meV_per_atom": 23, "magnetic_order": "none"}, "notes_on_the_results": {"notes": ["No conductivity was calculated, since the Boltzmann equation needs every phonon to be real.", "There are imaginary modes at 5 of the 6 wavevectors that were calculated. The lowest calculated mode is 69i cm⁻¹ at Γ. It has 49% of its kinetic energy on O, 36% on Ba and 12% on Sr, and moves the atoms mostly along c. O moves furthest. So the crystal would distort at 0 K, unless zero-point motion prevents it. Heat can make such a structure stable, which harmonic phonons can't show."]}, "run_times": {"this_property": ["Our DFT code, r²SCAN single point, 19 runs (16 atoms, 64 k-points): 25 to 43 s each on 4 vCPUs (AMD EPYC), summing to 8.9 min.", "Our DFT code, r²SCAN single point, 52 runs (32 atoms, 32 k-points): 11 to 22 s each on 16 vCPUs, summing to 15 min.", "Our DFT code, r²SCAN DFPT permittivity and Born charges with their ground state (16 atoms, 48 k-points, further k-points of its own for the field's response): 17 s on 16 vCPUs (AMD EPYC).", "phonopy, phonon spectrum and thermal properties from given force constants (16 atoms): 4 s on 4 vCPUs (AMD EPYC).", "phonopy, phonon density of states from given force constants (16 atoms): 3 s on 4 vCPUs (AMD EPYC).", "Together these used 4.6 vCPU-hours."]}}